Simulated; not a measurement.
{"step": "Si–Si + H₂ → Si–H + H–Si", "site": "a vacancy of O", "place": "0.9 Å into the Si from interface 1, Si(001) under SiO₂", "stack": "SiO₂ on Si(001) (model 3)", "series": ["the reactions of one O vacancy (at O208, a vacancy of O) in a stack of SiO₂ on Si(001) (model 3), by the reagent", "Si–Si + H₂ → Si–H + H–Si, at the vacancy that O208 leaves in a stack of SiO₂ on Si(001) (model 3), and in stacks of the same bonding, by the channel's share of Ge"], "model": "The clean cell has 208 atoms and is 10.9 × 10.9 Å in the plane. It repeats 18 Å of Si and 12 Å of amorphous SiO₂, with no vacuum. In the plane the Si has r²SCAN's lattice constant (a = 5.444 Å). The film is one small, fully bonded network of about 2.2 g/cm³, which stands in for the glass. The channel's atoms with one, two and three bonds to O number 2, 5 and 2 at interface 1, and 2, 5 and 0 at interface 2. The cell is one of 48 networks that were annealed by switching bonds under a model of springs, with six H atoms on chosen sorts of site. The learned potential PET-MAD relaxed the lowest, and r²SCAN chose among eight for a low energy, a clean gap, a small field in the channel and a usual density. The cell was aged until 47 anneals and pushes with PET-MAD proposed nothing that r²SCAN put 0.01 eV lower. r²SCAN then relaxed its atoms and its period. A real interface has many local structures, and this is only one. The disorder of so small a cell leaves a built-in field of about 0.5 V/nm in the film, in HSE06, which shifts its levels with depth.", "method": "Plane-wave PAW DFT in our DFT code, with waves that fade out about a cutoff of 510 eV and end at 561, the one k-point (¼, ¼, ¼) and 0.01 eV of Gaussian smearing. A model of springs sketched routes for this step, with its possible partners and the sides from which they meet. A learned potential followed those, and proposed 3 routes. The meta-GGA r²SCAN took a single point at each one's top, and relaxed the ends of the lowest 2, with all atoms free in a fixed lattice. It ran a climbing-image nudged elastic band of five inner images on 2 of them, and the one with about the lowest top is given, with a preference for the named bonds and for low ends. The screened hybrid HSE06 then relaxed that route's ends and band again. The values in the double range-separated hybrid HISS are single points on HSE06's structures. The values in r²SCAN+rVV10 and the GGA RPBE are single points on r²SCAN's structures. The periodic images of each stage's fitted dipole are removed by this study's own model of layered dielectrics. Every functional's start, top and end were solved with a search for lower electronic states. This is one step at one site of one model, and another mechanism can be lower. The energies have no vibrations, tunnelling or temperature.", "known_errors": "Against 10 measured activation energies of H₂'s reaction with dangling bonds and of the H's loss, with zero-point terms, HSE06 was 0.35 eV off on average (16% of their size). That missed our marks, but beat predicting no change between like cases. The others' mean misses were: HISS 0.36 eV (17%), r²SCAN 0.39 eV (18%). At the Si and Ge of a channel, its barriers counted from H₂ in the gas were on average 0.33 eV too low (21%), and its energies to free an H atom 0.48 eV too high (18%). Some of the measured barriers count from H₂ dissolved in the oxide, which could move that first error by 0.1 eV (6%) either way. Those are all in Si, SiGe, SiC or SiO₂, and no other material's, passivant's or step's energy was checked. In 162 cases drawn at random, a wider search from another seed found a top over 0.1 eV lower in r²SCAN for 11, by up to 1.05 eV (65% of its barrier). In 124 cases, VASP's r²SCAN barrier on the same structures differed by 0.01 eV on average (0.9%). A site alone was relaxed once from the clean stack's structure, with no search for lower forms. ", "conventions": "The reaction energy is the end's less the start's. Each is this route's own local minimum, with the reactants or the products side by side, and their lowest form can lie well under it. Atoms keep their numbers in the clean stack, but for added ones and the site's own H, which follow those, and z runs across the layers. Each near atom is given in one periodic image, so a bond may cross the cell's edge. An IAO charge is an atom's charge in our DFT code's intrinsic atomic orbitals.", "bonds_in_HSE06": {"broken": ["Si98–Si99", "H209–H210"], "formed": ["Si98–H209", "Si99–H210"]}, "barrier_eV": {"HSE06": 1.48, "HISS": 1.57, "r²SCAN": 1.48, "r²SCAN+rVV10": 1.48, "RPBE": 1.54}, "reverse_barrier_eV": {"HSE06": 2.07, "HISS": 2.32, "r²SCAN": 2.03, "r²SCAN+rVV10": 2.01, "RPBE": 1.76}, "reaction_energy_eV": {"HSE06": -0.59, "HISS": -0.75, "r²SCAN": -0.55, "r²SCAN+rVV10": -0.53, "RPBE": -0.23}, "eV over the neutral site alone and H₂ in the gas": {"start": {"HSE06": 0.18, "HISS": 0.13, "r²SCAN": 0.12, "r²SCAN+rVV10": 0.03, "RPBE": 0.42}, "top": {"HSE06": 1.65, "HISS": 1.7, "r²SCAN": 1.6, "r²SCAN+rVV10": 1.5, "RPBE": 1.96}, "end": {"HSE06": -0.42, "HISS": -0.62, "r²SCAN": -0.43, "r²SCAN+rVV10": -0.51, "RPBE": 0.19}}, "agreement_of_the_functionals": {"spread_of_the_barrier": "0.09 eV, or 6% of HSE06's barrier", "all_give_the_reaction_energy_one_sign": true}, "paths": {"HSE06": {"distance_along_it_angstrom": [0.0, 1.13, 2.84, 4.07, 5.27, 6.81, 8.24], "uncorrected_energy_eV": [0.0, 0.01, 0.06, 0.07, 0.31, 1.48, -0.59], "lengths_angstrom": {"Si98–Si99": [2.61, 2.61, 2.61, 2.61, 2.7, 3.12, 3.67], "Si98–H209": [3.09, 3.07, 2.78, 2.72, 2.64, 1.76, 1.48], "Si99–H210": [3.0, 3.06, 2.86, 2.84, 2.65, 2.12, 1.48], "H209–H210": [0.74, 0.75, 0.74, 0.74, 0.75, 0.89, 1.92]}}, "r²SCAN": {"distance_along_it_angstrom": [0.0, 0.06, 2.03, 2.6, 3.93, 5.19, 6.63], "uncorrected_energy_eV": [0.0, 0.0, 0.07, 0.07, 0.46, 1.48, -0.55], "lengths_angstrom": {"Si98–Si99": [2.62, 2.62, 2.62, 2.62, 2.76, 3.1, 3.67], "Si98–H209": [3.08, 3.08, 2.73, 2.69, 2.53, 1.76, 1.48], "Si99–H210": [3.0, 3.03, 2.83, 2.89, 2.59, 2.12, 1.48], "H209–H210": [0.74, 0.74, 0.74, 0.74, 0.75, 0.9, 1.94]}}}, "hydrogen's_vibrations_in_r²SCAN": {"moving_atoms_with_all_others_held": ["H209", "H210"], "harmonic_modes_per_cm": {"start": [159, 295, 385, 402, 461, 4391], "top": ["922i", 295, 864, 971, 1472, 2244], "end": [565, 616, 717, 893, 2168, 2197], "H₂ in the gas": [4437]}, "zero_point_energy_to_add_eV": {"barrier": {"H": -0.015, "D": -0.011}, "top_over_H₂_in_the_gas": {"H": 0.09, "D": 0.06}, "reverse_barrier": {"H": -0.081, "D": -0.058}, "reaction_energy": {"H": 0.066, "D": 0.047}}}, "rates": {"about": "Estimates as (kT/h) exp(−barrier/kT), with any zero-point term above, and with no entropy or tunnelling. They are for atoms that already lie as at that end, so the supply of a reactant isn't in them. A barrier under 0.15 eV has none, nor has a path with no top between its ends, or an end that is held or that lies over a dip. The isotope ratio is from the harmonic partition functions of the modes above. An error of 0.1 eV is a factor of 18 at 125 °C, and of 6 at 400 °C.", "forward at 125 °C": {"log10_per_second": {"HSE06": -5.6, "HISS": -6.8, "r²SCAN": -5.6, "r²SCAN+rVV10": -5.6, "RPBE": -6.4}, "spread_in_decades": 1.2, "rate_over_that_with_D_for_every_moving_H": 2.2}, "forward at 400 °C": {"log10_per_second": {"HSE06": 2.2, "HISS": 1.5, "r²SCAN": 2.2, "r²SCAN+rVV10": 2.2, "RPBE": 1.7}, "spread_in_decades": 0.7, "rate_over_that_with_D_for_every_moving_H": 2.0}, "reverse at 125 °C": {"log10_per_second": {"HSE06": -12.3, "HISS": -15.4, "r²SCAN": -11.8, "r²SCAN+rVV10": -11.5, "RPBE": -8.3}, "spread_in_decades": 7.1, "rate_over_that_with_D_for_every_moving_H": 2.1}, "reverse at 400 °C": {"log10_per_second": {"HSE06": -1.7, "HISS": -3.6, "r²SCAN": -1.4, "r²SCAN+rVV10": -1.3, "RPBE": 0.6}, "spread_in_decades": 4.2, "rate_over_that_with_D_for_every_moving_H": 1.7}}, "electrons_in_HSE06": {"gap of Si, eV": 1.13, "start": {"iao_charges": {"H209": -0.01, "H210": 0.02, "Si99": 0.56, "Si98": 0.55}}, "top": {"iao_charges": {"H209": 0.0, "H210": 0.08, "Si99": 0.34, "Si98": 0.72}, "localised orbitals over the valence edge of Si": [{"eV": -0.35, "spin": "both", "filling": 1.0, "largest_shares": {"Si99": 0.2, "H210": 0.1, "H209": 0.07, "Si92": 0.06}}]}, "end": {"iao_charges": {"H209": -0.1, "H210": -0.14, "Si99": 0.71, "Si98": 0.64}}}, "ends_in_HSE06": {"start": [{"atom": "H209", "bonds_angstrom": {"H210": 0.744}}, {"atom": "H210", "bonds_angstrom": {"H209": 0.744}}, {"atom": "Si99", "bonds_angstrom": {"O190": 1.658, "Si92": 2.361, "Si91": 2.369, "Si98": 2.612}, "bond_angles_degrees": [98.2, 105.3, 105.4, 107.7, 109.5, 128.8]}, {"atom": "Si98", "bonds_angstrom": {"O203": 1.66, "Si95": 2.285, "Si90": 2.326, "Si99": 2.612}, "bond_angles_degrees": [97.2, 102.1, 106.7, 109.8, 112.4, 128.6]}], "end": [{"atom": "H209", "bonds_angstrom": {"Si98": 1.481}}, {"atom": "H210", "bonds_angstrom": {"Si99": 1.48}}, {"atom": "Si99", "bonds_angstrom": {"H210": 1.48, "O190": 1.635, "Si91": 2.315, "Si92": 2.337}, "bond_angles_degrees": [101.4, 102.8, 106.4, 112.8, 115.4, 115.8]}, {"atom": "Si98", "bonds_angstrom": {"H209": 1.481, "O203": 1.651, "Si95": 2.266, "Si90": 2.317}, "bond_angles_degrees": [98.3, 103.4, 107.7, 112.0, 114.5, 118.8]}]}, "near_atoms_in_HSE06_angstrom": {"start": {"H210": [-2.09, -0.58, 1.18], "H209": [-1.54, -0.95, 0.83], "Si98": [0.79, -0.38, -1.11], "Si99": [-1.28, 1.2, -1.1], "O190": [-2.07, 1.87, 0.2], "O203": [1.61, -1.02, 0.18], "O108": [-0.89, -2.6, -0.75], "Si90": [-0.2, -2.16, -2.23], "O200": [1.5, 2.29, 1.52], "Si95": [2.48, 0.57, -2.32], "O157": [-0.02, -2.33, 3.09], "O188": [2.51, -2.06, 2.34], "O166": [-1.67, -0.34, 3.61], "Si92": [-0.4, 2.92, -2.45], "Si91": [-2.97, 0.18, -2.4], "Si123": [2.93, -1.71, 0.83], "Si97": [-2.41, -3.18, -0.72], "Si103": [3.67, 1.94, -0.74], "Si131": [-3.44, 2.4, 0.89], "Si84": [1.06, 1.7, -3.81], "Si81": [-1.68, -1.15, -3.79], "Si124": [-1.46, -1.96, 3.74], "Si102": [-4.01, -1.56, -1.23], "H109": [-4.46, -1.18, 0.12], "Si100": [0.78, 4.42, -1.11], "O152": [4.22, -0.71, 0.87], "O177": [-2.63, -2.69, 2.92], "O191": [-4.55, 1.2, 0.9], "O197": [-2.9, -3.88, 0.65], "Si85": [3.72, -1.04, -3.61], "O196": [-4.04, 3.73, 0.16]}, "top, those over 0.1 Å from the start": {"H210": [0.0, 0.0, 0.0], "H209": [0.51, -0.53, 0.5], "Si98": [1.12, -0.72, -1.14], "O203": [2.27, -1.6, -0.35], "O108": [-0.96, -2.56, -0.7], "O188": [2.44, -1.98, 2.22], "O166": [-1.64, -0.27, 3.47], "Si123": [3.28, -1.93, 0.85], "Si124": [-1.48, -1.89, 3.63], "O152": [4.43, -0.79, 1.01], "O177": [-2.62, -2.61, 2.77], "O191": [-4.51, 1.21, 0.99], "O197": [-3.0, -3.92, 0.6]}, "end, those over 0.1 Å from the start": {"H210": [-0.55, 0.38, -0.97], "H209": [0.73, -0.33, 0.27], "Si98": [1.3, -0.85, -1.0], "Si99": [-1.59, 1.41, -1.22], "O203": [2.54, -1.81, -0.5], "O188": [2.43, -1.99, 2.15], "O166": [-1.64, -0.25, 3.46], "Si91": [-3.11, 0.21, -2.49], "Si123": [3.39, -2.0, 0.86], "Si103": [3.71, 1.86, -0.7], "Si124": [-1.47, -1.87, 3.62], "H109": [-4.36, -1.1, 0.12], "O152": [4.48, -0.83, 1.07], "O177": [-2.62, -2.59, 2.76], "O191": [-4.52, 1.21, 1.03], "O197": [-3.0, -3.92, 0.6]}}, "other_routes_in_r²SCAN": ["Its top lies 0.20 eV over the given one's."], "run_times": ["r²SCAN relaxation in our DFT code (208 atoms): 37 s on 16 vCPUs (AMD EPYC).", "r²SCAN single point with a search for lower states in our DFT code, 5 runs (207 to 209 atoms): 67 to 113 s each on 16 vCPUs (AMD EPYC, Intel Xeon).", "sketches of the reaction's routes from a model of springs: 5 s on 2 vCPUs (AMD EPYC).", "searches for saddles and their ends with a learned potential, and not DFT (209 atoms): 25 s on one shared H100.", "r²SCAN single point in our DFT code, 3 runs (209 atoms): 28 to 42 s each on 16 vCPUs (AMD EPYC, Intel Xeon, Intel Xeon 6975P-C).", "r²SCAN relaxation of a reaction's end in our DFT code, 5 runs (207 to 209 atoms): 49 to 193 s each on 16 vCPUs (AMD EPYC, Intel Xeon, Intel Xeon 6975P-C).", "r²SCAN elastic band in our DFT code, 2 runs (209 atoms): 810 to 869 s each on 16 vCPUs (AMD EPYC, Intel Xeon).", "HSE06 relaxation in our DFT code (208 atoms): 17 s on one H200.", "HSE06 single point with a search for lower states in our DFT code (208 atoms): 27 s on one H200.", "HSE06 relaxation of a reaction's end in our DFT code, 2 runs (207 to 209 atoms): 279 to 288 s each on 16 vCPUs (Intel Xeon).", "HSE06 relaxation of a reaction's end in our DFT code (209 atoms): 19 s on one H100.", "HSE06 elastic band in our DFT code (209 atoms): 89 s on one H100.", "HSE06 single point with a search for lower states in our DFT code, 3 runs (209 atoms): 26 to 27 s each on one H100.", "HSE06 single point with a search for lower states in our DFT code (207 atoms): 989 s on 16 vCPUs (AMD EPYC).", "HISS single point with a search for lower states in our DFT code, 3 runs (209 atoms): 41 to 42 s each on one H100.", "HISS single point with a search for lower states in our DFT code (208 atoms): 50 s on one H200.", "HISS single point with a search for lower states in our DFT code (207 atoms): 1,057 s on 16 vCPUs (AMD EPYC).", "RPBE single point with a search for lower states in our DFT code, 5 runs (207 to 209 atoms): 49 to 153 s each on 16 vCPUs (AMD EPYC, Intel Xeon).", "r²SCAN+rVV10 single point with a search for lower states in our DFT code, 5 runs (207 to 209 atoms): 80 to 177 s each on 16 vCPUs (AMD EPYC, Intel Xeon, Intel Xeon 6975P-C).", "r²SCAN displacements of hydrogen in our DFT code, 3 runs (209 atoms): 197 to 653 s each on 16 vCPUs (AMD EPYC, Intel Xeon)."]}